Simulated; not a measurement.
{"formula": "MgF2", "space_group": "P4_2/mnm", "property": "barrier to an ion's migration", "of": {"ion": "F", "charge": -1, "mechanism": "interstitial", "path": "the easiest"}, "method": {"name": "r²SCAN in a supercell, on paths from nudged elastic bands in the learned potential PET-MAD", "program": "The DFT code, with UPET 0.3.1 and ASE 3.30 for the paths", "known_error": "For insulators' own interstitials we have compared only four barriers with measurements, and plain r²SCAN was 0.2 to 0.4 eV too low for F in three fluorites, and 0.06 for Ag in AgBr."}, "notes": ["The barrier is the least energy, above the lowest form of one isolated interstitial, at which the hops that were found join into an endless path. The energy to make the interstitial, its binding to other defects, and zero-point motion are left out.", "The supercell has 48 atoms and repeats every 8.9 Å, with the crystal's lattice held. The interstitial is made by adding F⁻, against a uniform background charge, so no polaron goes with it.", "The potential's own values, the hops' lengths and the size corrections come from structures that the learned potential PET-MAD relaxed and DFT didn't. The potential was trained on r²SCAN, and has no notion of charge.", "Each energy has its own size correction, for the strain between the defect and its periodic copies, which the potential finds in a cell of 288 atoms.", "Fixed settings of the search for hops, unless a run says otherwise: BFGS relaxes the defect's forms to 0.015 eV/Å or for 150 steps, whichever comes first. A band starts with 5 to 9 images between its ends, and has springs of 1 eV/Å² and the improved tangent. FIRE moves it to 0.3 eV/Å or for 25 steps, and then, with its top image climbing and looser limits for the others, to 0.04 eV/Å or for 80 steps. A band that passes a resting place is split there. A top image that hasn't settled is then moved on its own, by BFGS. A hop is given up if its ends relax to other places, if over 0.12 eV/Å is left on its top image, or if an atom jumps over 2.2 Å between images. In a larger cell BFGS relaxes each form and saddle to 0.01 eV/Å or for 110 steps, with a saddle kept from moving along its band. Any band still running 120 minutes into the search is stopped, and so is any relaxation at 180 minutes.", "Fixed settings of DFT's correction of a hop: it takes up to 10 quasi-Newton steps, which start from the potential's force constants and move no atom over 0.2 Å. They end once the next is predicted to change the energy by under 0.02 eV, or 0.06 after the last that is allowed, and that change is added. A saddle whose first forces reach 0.15 eV/Å (rms) is also tested by a step off it.", "The remaining notes are on the crystal's structure and ground state.", "The gap of a halide in r²SCAN is typically 25 to 35% too narrow, by our tests."], "caution": "Some of these results are doubtful; see the notes after them.", "values": {"barrier_eV": 0.0, "path_crosses_the_crystal": "along c", "hops_calculated_in_DFT": [{"between": "form A and form A", "length_Å": 1.63, "saddle_above_the_lowest_form_eV": 0.0}, {"between": "form A and form B", "atoms_move_by_Å": [0.96, 0.86], "saddle_above_the_lowest_form_eV": 0.01}], "energy_above_the_lowest_form_eV": {"form A": 0.0, "form B": 0.01}, "neighbours_of_the_moving_ion": {"at_the_limiting_saddle": "3 Mg at 2.07 to 2.24 Å and 5 F at 2.22 to 2.53 Å", "nearest_other_atom_there": "Mg at 2.44 Å", "nearest_Mg_there_had_they_not_moved": "2.24 to 2.40 Å"}, "size_correction_in_the_barrier_eV": -0.02, "by_the_learned_potential_alone": {"barrier_eV": 0.03, "energies_along_the_limiting_hop_without_size_correction_eV": [0.0, 0.03, 0.05, 0.06, 0.03, 0.04, 0.01], "limiting_hop_bows_by_Å": 0.5}}, "structure": {"cell": {"a": 4.622, "c": 3.047}, "sites": [["Mg", "2a", 0, 0, 0], ["F", "4f", 0.3029, 0.3029, 0]], "relaxed_in": "r²SCAN", "starting_structure": "a measured one from the Crystallography Open Database"}, "ground_state": {"method": "r²SCAN", "program": "dft", "energy_above_hull_meV_per_atom": 0, "magnetic_order": "none"}, "notes_on_the_results": {"notes": ["As the potential relaxes it, without DFT, the interstitial can rest in several forms. Form A is at (0.05, 0.46, 0.25), with 2 Mg at 2.04 Å and 4 F at 2.24 to 2.39 Å. Form B, which is 0.03 eV higher, is a pair of F atoms 2.17 Å apart, in place of one on a site of F.", "As the potential relaxes it, form A has equivalent places 0.6 Å apart, which the search counts as one. No saddle was sought for the step between them, so if the path needs that step, the barrier may be higher.", "On the potential's interstitial and saddle, r²SCAN found forces of 0.10 eV/Å (rms). Relaxing them in r²SCAN moved atoms by up to 0.08 Å. That took 1 step for the interstitial and 1 step for the saddle.", "Joining hops into one network in all three directions takes 0.01 eV, by a calculation that rests partly on structures which only the potential relaxed.", "In the supercell the potential has 0.06 eV for the saddle that limits its own easiest path, and on the same structures, with no atom moved, a second potential, PET-OMat, has 0.01 eV.", "The search follows a limited number of forms and hops, and can miss a lower path. Of 3 candidate hops, all were followed to a saddle, and 1 of those proved to be several hops in a row."]}, "run_times": {"this_property": ["The learned potential PET-MAD, relaxations and nudged elastic bands for an interstitial's hops (49 atoms, at least 3 paths, minima and saddles relaxed again with 289 atoms): 9.2 min on 16 vCPUs (AMD EPYC).", "The learned potential PET-MAD, finite-difference Hessian to precondition DFT's steps, 4 runs (49 atoms): 24 to 26 s each on 4 vCPUs (AMD EPYC), summing to 99 s.", "r²SCAN single point, 8 runs (49 atoms, 1 k-point, charged cell): 7 to 15 s each on 4 vCPUs, summing to 78 s.", "Together these used 2.6 vCPU-hours."]}}